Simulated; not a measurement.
{"formula": "ZrAgB", "space_group": "P-3m1", "property": "plasma frequency and Fermi velocity", "method": {"name": "r²SCAN", "program": "The DFT code and BoltzTraP2 26.3.1", "known_error": "In our tests on 28 metals, its plasma frequencies missed the measured ones by 13% in the median and were mostly too high, most of all in the magnets Fe and FeSn, at 1.7 and 2.6 times the measured."}, "notes": ["BoltzTraP2 interpolated the bands from 1967 irreducible k-points. The sums over the Fermi surface are at 300 K, without spin–orbit coupling. The plasma frequency is Drude's, unscreened. All electrons are taken to have one mean free path λ, which isn't calculated. Correlations that make electrons heavier are left out."], "structure": {"cell": {"a": 3.18, "c": 10.374}, "sites": [["Zr", "2c", 0, 0, 0.1646], ["Ag", "2d", "1/3", "2/3", 0.394], ["B", "2d", "1/3", "2/3", 0.9992]], "relaxed_in": "r²SCAN", "starting_structure": "a calculated one from the Alexandria database"}, "values": {"plasma_frequency_eV": 2.79, "rms_fermi_velocity_1e5_m_per_s": 3.41, "resistivity_times_mean_free_path_1e-16_ohm_m2": 24.0, "lowest_plasma_frequency_eV": 2.15, "highest_plasma_frequency_eV": 3.06, "resistivity_times_mean_free_path_along_best_axis_1e-16_ohm_m2": 20.3, "resistivity_times_mean_free_path_along_worst_axis_1e-16_ohm_m2": 38.0}, "ground_state": {"method": "r²SCAN", "program": "dft", "energy_above_hull_meV_per_atom": 79, "magnetic_order": "none"}, "notes_on_the_results": {"notes": ["The plasma frequency is 3.06 eV in the ab plane and 2.15 along c, with a root mean square of 2.79. On their own k-mesh, these sums have 0.39 states per eV and atom at the Fermi level.", "The resistivity times λ is 20.3 × 10⁻¹⁶ Ω m² in the ab plane and 38.0 along c, with a harmonic mean of 24.0."]}, "run_times": {"this_property": ["r²SCAN single point with band energies, 5 runs (6 atoms, 576 k-points): from 13 s (bands at 101 k-points) to 16 s (bands at 320 k-points) on 4 vCPUs (Intel Xeon), summing to 76 s.", "r²SCAN single point with band energies, 2 runs (6 atoms, 576 k-points): 7 s (bands at 705 k-points) and 28 s (bands at 1,967 k-points) on 16 vCPUs (Intel Xeon).", "BoltzTraP2, band interpolation and Boltzmann transport, 4 runs (6 atoms, 5 bands): from 5 s (101 irreducible k-points) to 28 s (1,967 irreducible k-points) on 4 vCPUs (AMD EPYC), summing to 47 s.", "Together these used 18 vCPU-minutes."]}}